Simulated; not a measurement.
{"formula": "CaSc2Pd4Ga", "space_group": "R-3m", "property": "plasma frequency and Fermi velocity", "method": {"name": "r²SCAN", "program": "The DFT code and BoltzTraP2 26.3.1", "known_error": "In our tests on 28 metals, its plasma frequencies missed the measured ones by 13% in the median and were mostly too high, most of all in the magnets Fe and FeSn, at 1.7 and 2.6 times the measured."}, "notes": ["BoltzTraP2 interpolated the bands from 1030 irreducible k-points. The sums over the Fermi surface are at 300 K, without spin–orbit coupling. The plasma frequency is Drude's, unscreened. All electrons are taken to have one mean free path λ, which isn't calculated. Correlations that make electrons heavier are left out."], "values": {"plasma_frequency_eV": 4.49, "rms_fermi_velocity_1e5_m_per_s": 4.75, "resistivity_times_mean_free_path_1e-16_ohm_m2": 12.5, "lowest_plasma_frequency_eV": 4.4, "highest_plasma_frequency_eV": 4.68, "resistivity_times_mean_free_path_along_best_axis_1e-16_ohm_m2": 11.8, "resistivity_times_mean_free_path_along_worst_axis_1e-16_ohm_m2": 12.9}, "structure": {"cell": {"a": 4.61, "c": 23.497}, "sites": [["Ca", "3a", 0, 0, 0], ["Sc", "6c", 0, 0, 0.2414], ["Pd", "6c", 0, 0, 0.128], ["Pd", "6c", 0, 0, 0.3912], ["Ga", "3b", 0, 0, 0.5]], "relaxed_in": "r²SCAN", "starting_structure": "a calculated one from the Alexandria database"}, "ground_state": {"method": "r²SCAN", "program": "dft", "energy_above_hull_meV_per_atom": 99, "magnetic_order": "none"}, "notes_on_the_results": {"notes": ["The plasma frequency is 4.40 eV in the ab plane and 4.68 along c, with a root mean square of 4.49. On their own k-mesh, these sums have 0.62 states per eV and atom at the Fermi level.", "The resistivity times λ is 12.9 × 10⁻¹⁶ Ω m² in the ab plane and 11.8 along c, with a harmonic mean of 12.5."]}, "run_times": {"this_property": ["r²SCAN single point with band energies, 2 runs (8 atoms, 392 k-points): 13 s (bands at 58 k-points) and 17 s (bands at 144 k-points) on 4 vCPUs (AMD EPYC).", "r²SCAN single point with band energies, 5 runs (8 atoms, 392 k-points): from 9 s (bands at 320 k-points) to 15 s (bands at 1,030 k-points) on 16 vCPUs (AMD EPYC), summing to 56 s.", "BoltzTraP2, band interpolation and Boltzmann transport, 4 runs (8 atoms): from 4 s (4 bands, 58 irreducible k-points) to 8 s (5 bands, 1,030 irreducible k-points) on 4 vCPUs (AMD EPYC), summing to 22 s.", "Together these used 18 vCPU-minutes."]}}